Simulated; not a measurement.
{"formula": "GaNpSn2Br8", "space_group": "P2/m", "property": "electric field gradients and quadrupole couplings", "method": {"name": "r²SCAN+U (U = 1 eV on Np)", "program": "dft", "known_error": "In our tests on 74 crystals, none a known magnet or with a U, 83 quadrupole couplings lay typically 10% from the measured ones, but small ones can be far off, and in four salts with nearly degenerate d orbitals Fe's Mössbauer splittings were mostly 1.6 to 3 times too large."}, "notes": ["The gradients are for atoms at rest. Vzz is the tensor's principal value of largest size. A coupling is the size of eQVzz/h, for the isotope's tabulated quadrupole moment Q (Stone, IAEA, INDC(NDS)-0833, 2021). A site's number counts its element's sites in the structure's order.", "Spin–orbit coupling is left out, which can move the gradients at and beside Np and Sn. In our tests it moved some heavy elements' by next to nothing, and Bi's in Bi₂Se₃ by over half.", "The gradients are those of the magnetic state, whose order, uneven filling of the orbitals or slight distortion can give a site a gradient or an asymmetry that the structure's symmetry forbids. Where it makes a site's atoms differ, the largest is given. An NQR line leaves out the hyperfine field of that order, which would split it.", "The remaining notes are on the crystal's structure and ground state.", "The ground state's moments on neptunium are the spins alone, without the orbital moments that spin–orbit coupling brings. The real moments on neptunium, and their order, may be quite different, or they may vanish.", "With spin–orbit coupling a gap in r²SCAN+U is usually too narrow, so it needn't be nearer the real one than the gap without.", "r²SCAN+U can choose the wrong magnetic order, or give one to a crystal that really has none."], "caution": "Some of these results are doubtful; see the notes after them.", "values": {"sites": {"Ga": {"Vzz_1e21_V_per_m2": 1.41, "asymmetry": 0.71, "isotope": "69Ga", "quadrupole_coupling_size_MHz": 5.82, "highest_NQR_line_MHz": 3.15}, "Np": {"Vzz_1e21_V_per_m2": null}, "Sn": {"Vzz_1e21_V_per_m2": -3.8, "asymmetry": 0.24}, "Br1": {"Vzz_1e21_V_per_m2": -20.4, "asymmetry": 0.03, "Vzz_axis": "at 87° to its shortest bond (to Sn)", "isotope": "79Br", "quadrupole_coupling_size_MHz": 153, "highest_NQR_line_MHz": 76.3}, "Br2": {"Vzz_1e21_V_per_m2": -13.9, "asymmetry": 0.54, "Vzz_axis": "at 80° to its shortest bond (to Np)", "isotope": "79Br", "quadrupole_coupling_size_MHz": 104, "highest_NQR_line_MHz": 54.5}, "Br3": {"Vzz_1e21_V_per_m2": 14.1, "asymmetry": 0.9, "Vzz_axis": "towards a neighbouring Sn", "isotope": "79Br", "quadrupole_coupling_size_MHz": 105, "highest_NQR_line_MHz": 59.5}}}, "structure": {"cell": {"a": 6.874, "b": 8.858, "c": 7.114, "beta": 91.03}, "sites": [["Ga", "1a", 0, 0, 0], ["Np", "1b", 0, 0.5, 0], ["Sn", "2l", 0.5, 0.2421, 0.5], ["Br", "2m", 0.2688, 0, 0.6466], ["Br", "2n", 0.2404, 0.5, 0.6671], ["Br", "4o", 0.2484, 0.2616, 0.1522]], "relaxed_in": "r²SCAN+U (U = 1 eV on Np)", "starting_structure": "a calculated one from the Alexandria database"}, "ground_state": {"method": "r²SCAN+U", "program": "dft", "energy_above_hull_meV_per_atom": 71, "magnetic_order": "ferromagnetic", "kind_of_order_is_decided_in_this_method": false}, "notes_on_the_results": {"notes": ["In 10²¹ V/m², Vzz comes out as −5.83 (asymmetry 0.98) at Np. That isn't given as a value, since the f shell may be partly filled, and this calculation can't be relied on for which of its orbitals are filled.", "By Löwdin's projections, Br1's p orbital along the axis of Vzz holds 1.93 electrons, and the two across it 1.70 each on average; Br2's p orbital along the axis of Vzz holds 1.89 electrons, and the two across it 1.75 each on average; Br3's p orbital along the axis of Vzz holds 1.69 electrons, and the two across it 1.83 each on average. These counts move charge from anions to cations, so they compare only between sites with like neighbours, and to about 0.03 electron. In our tests such counts followed large changes of a gradient, but not always those of about 10%.", "Where the asymmetry is near 1, Vzz's sign and axis say little.", "The remaining notes are on the crystal's structure and ground state.", "The magnetic order is undecided, since the lowest states are too close to rank with confidence.", "The gap depends on the order: in r²SCAN+U and on the same k-points, another state, with opposed spins and no net moment, has a gap that is 0.10 eV wider.", "The electrons with a U may settle in several states, and this is the lowest that a search found in this cell."]}, "run_times": {"this_property": ["r²SCAN+U single point with electric field gradients (12 atoms, 96 k-points, spin-polarised): 2.0 min on 16 vCPUs (Intel Xeon).", "r²SCAN+U single point (12 atoms, 96 k-points, spin-polarised): 1.9 min on 16 vCPUs (Intel Xeon).", "Together these used 62 vCPU-minutes."]}}